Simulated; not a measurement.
{"subject": "Segregation of Al in place of Mo to the coincidence interface of tetragonal MoSi2(110) with Ru(0001)", "series": ["Guests in place of Mo at the coincidence interface of tetragonal MoSi2(110) with Ru(0001), in which the guest changes", "Al in place of Mo at the interfaces of MoSi2 (C11b), in which the other material or the faces that meet changes"], "method": "Plane-wave PAW r²SCAN, at a cutoff of 450 eV, with no spin–orbit coupling, zero-point energy or entropy. The periodic cell has 202 sites and one guest for every 1.24 nm² of the interface, 11.9 Å from its images. Its size is fixed, and its second interface, whose atoms are held, is 13.5 Å away across the MoSi2. The learned potential PET-MAD proposed forms at the interface from 66 starts. r²SCAN relaxed 8 of those forms, mostly the likeliest to be lowest. The perfect crystal, in a cell of 81 sites, was searched likewise. Throughout, the perfect crystal included, the guest replaces one Mo atom. It may prefer another sort of site, which isn't compared here. A guest beside a vacancy wasn't tried, and a large one may lie lower there. Nor was it tried on the sites of the Ru or inside that, where it may lie lower. Relaxations ran to 0.015 eV/Å, looser than the program's default, on 4 k-points with a Gaussian smearing of 0.25 eV. Each energy is a single point on 21 k-points, at a smearing of 0.15 eV, with a search for lower electronic states, extrapolated to no smearing. In those the program solves a few k-points and interpolates to the rest, which isn't its default, and the search's trials take a coarser mesh. The other cells' meshes are about as dense. The other methods are such single points on r²SCAN's lowest structures, scaled to their own volume of MoSi2: PBEsol (360 eV, lengths × 0.9978) and RPBE (360 eV, lengths × 1.0101). Neighbours are an element's atoms up to 1.25 times as far as its nearest. A segregation energy is a form's energy less that of the guest's lowest form in the perfect crystal, so a negative one means that the interface binds it. The perfect crystal's lowest form was also relaxed in r²SCAN in a cell of 432 sites. That changes its lowest energy by -0.36 eV in r²SCAN, -0.29 eV in PBEsol and -0.29 eV in RPBE, and the segregation energies count from there. Whether the guest would dissolve or precipitate isn't tested.", "known_errors": "In our tests on 6 cases at interfaces, twice the area moved the lowest segregation energy by 0.04 eV on average (8% of the mean size, and at most 0.11 eV), and the change in the work of separation by 0.07 eV on average (8% of the mean size, and at most 0.18 eV). Harder searches on other potentials found a form over 0.05 eV lower, in the bulk or at the interface, in none of 20 random cases, and on the faces in 4 of 20. None of those tests had a compound wire or SiO2. In MoSi2 and WSi2 a defect's energy can converge slowly with the cell's size. So a weak binding's sign may differ at a lower coverage. ", "lab_check": "Too few measurements could be compared to pass or fail our segregation energies at interfaces. Against the only one, a loosely measured enthalpy at Al's interface with Al₂O₃, r²SCAN bound the guest too weakly, by 57% of the measured size.", "clean_interface": {"method": "r²SCAN", "surface_cells_of_wire_and_partner": [7, 19], "angle_between_their_shortest_lattice_vectors_deg": 4.2, "wire_strain_percent": 0, "partner_principal_strains_percent": [1.6, 1.3], "wire_thickness_A": 13.5, "partner_thickness_A": 8.6, "wire_atoms_in_a_full_layer": 21, "wire_atoms_added_at_the_interface": 0, "wires_outer_layers": [{"atoms": 21, "spacing_from_the_partners_first_layer_A": 2.22}], "pairs_across_the_interface": {"Mo-Ru": {"shortest_A": 2.49, "within_3.6_A": {"pairs_per_nm2": 21.8, "mean_A": 2.98}}, "Si-Ru": {"shortest_A": 2.32, "within_3.08_A": {"pairs_per_nm2": 26.6, "mean_A": 2.64}}}, "work_of_separation_J_m2": 4.24, "work_of_parting_one_layer_within_the_wire_J_m2": 3.73, "found_by": "learned potentials' searches over translations and the number of the wire's formula units, with the lowest forms relaxed in r²SCAN. The orientation and termination were chosen, and the interface was kept sharp."}, "doubts": ["Some of these results are doubtful; see the notes after them."], "in_the_perfect_crystal": [{"form": "in place of Mo", "r²SCAN": {"site_without_the_guest": {"neighbours": "10 Si at a mean 2.60 Å and 4 Mo at a mean 3.20 Å", "Voronoi_volume_A3": 13.3}, "guest_to_neighbours_A": {"Si": [2.63, 2.63, 2.67, 2.67, 2.67, 2.67, 2.67, 2.67, 2.67, 2.67], "Mo": [3.2, 3.2, 3.2, 3.2]}, "guest_Voronoi_volume_A3": 14.1, "largest_move_of_the_host_A": 0.07, "guest_Bader_charge_e": 2.08}}], "at_the_interface": [{"form": "in place of Mo, 1.2 Å from the plane", "such_places_per_nm2": 0.81, "r²SCAN": {"site_without_the_guest": {"neighbours": "8 Si at a mean 2.60 Å, 3 Ru at a mean 2.84 Å and 2 Mo at a mean 3.17 Å", "Voronoi_volume_A3": 13.5}, "guest_to_neighbours_A": {"Ru": [2.51, 2.56], "Si": [2.6, 2.61, 2.63, 2.65, 2.73, 2.77, 2.79, 2.8], "Mo": [3.08, 3.09]}, "guest_Voronoi_volume_A3": 14.1, "largest_move_of_the_host_A": 0.3, "guest_Bader_charge_e": 1.96, "segregation_energy_eV": -2.4}}, {"form": "in place of Mo, 1.1 Å from the plane", "such_places_per_nm2": 0.81, "r²SCAN": {"site_without_the_guest": {"neighbours": "2 Ru at a mean 2.77 Å, 8 Si at a mean 2.62 Å and 2 Mo at a mean 3.19 Å", "Voronoi_volume_A3": 13.7}, "guest_to_neighbours_A": {"Ru": [2.46, 3.04], "Si": [2.54, 2.59, 2.65, 2.72, 2.72, 2.77, 2.8, 2.81], "Mo": [3.0, 3.1]}, "guest_Voronoi_volume_A3": 14.4, "largest_move_of_the_host_A": 0.15, "guest_Bader_charge_e": 1.76, "segregation_energy_eV": -2.37}}, {"form": "in place of Mo, 1.1 Å from the plane (the roomiest site)", "such_places_per_nm2": 0.81, "r²SCAN": {"site_without_the_guest": {"neighbours": "3 Ru at a mean 2.87 Å, 8 Si at a mean 2.62 Å and 2 Mo at a mean 3.18 Å", "Voronoi_volume_A3": 13.7}, "guest_to_neighbours_A": {"Ru": [2.46, 2.88], "Si": [2.55, 2.63, 2.66, 2.68, 2.73, 2.74, 2.83, 2.85], "Mo": [3.02, 3.16]}, "guest_Voronoi_volume_A3": 14.4, "largest_move_of_the_host_A": 0.15, "guest_Bader_charge_e": 1.81, "segregation_energy_eV": -2.36}}, {"form": "in place of Mo, 1.1 Å from the plane", "such_places_per_nm2": 0.81, "r²SCAN": {"site_without_the_guest": {"neighbours": "2 Ru at a mean 2.78 Å, 8 Si at a mean 2.61 Å and 2 Mo at a mean 3.19 Å", "Voronoi_volume_A3": 13.6}, "guest_to_neighbours_A": {"Ru": [2.46], "Si": [2.56, 2.56, 2.64, 2.7, 2.7, 2.73, 2.79, 2.85], "Mo": [2.98, 3.16]}, "guest_Voronoi_volume_A3": 14.4, "largest_move_of_the_host_A": 0.17, "guest_Bader_charge_e": 1.79, "segregation_energy_eV": -2.32}}, {"form": "in place of Mo, 1.1 Å from the plane", "such_places_per_nm2": 0.81, "r²SCAN": {"site_without_the_guest": {"neighbours": "8 Si at a mean 2.61 Å, 3 Ru at a mean 2.82 Å and 2 Mo at a mean 3.17 Å", "Voronoi_volume_A3": 13.6}, "guest_to_neighbours_A": {"Ru": [2.47, 2.65], "Si": [2.57, 2.58, 2.64, 2.72, 2.72, 2.73, 2.77, 2.79], "Mo": [3.12, 3.12]}, "guest_Voronoi_volume_A3": 14.0, "largest_move_of_the_host_A": 0.22, "guest_Bader_charge_e": 2.0, "segregation_energy_eV": -2.28}}, {"form": "in place of Mo, 1.2 Å from the plane", "such_places_per_nm2": 0.81, "r²SCAN": {"site_without_the_guest": {"neighbours": "8 Si at a mean 2.58 Å, 3 Ru at a mean 2.83 Å and 2 Mo at a mean 3.17 Å", "Voronoi_volume_A3": 13.4}, "guest_to_neighbours_A": {"Ru": [2.49, 2.67, 3.0], "Si": [2.57, 2.6, 2.61, 2.65, 2.67, 2.72, 2.73, 2.8], "Mo": [3.14, 3.21]}, "guest_Voronoi_volume_A3": 13.9, "largest_move_of_the_host_A": 0.16, "guest_Bader_charge_e": 2.05, "segregation_energy_eV": -2.19}}, {"form": "in place of Mo, 1.2 Å from the plane (the tightest site)", "such_places_per_nm2": 0.81, "r²SCAN": {"site_without_the_guest": {"neighbours": "8 Si at a mean 2.58 Å, 3 Ru at a mean 2.81 Å and 2 Mo at a mean 3.16 Å", "Voronoi_volume_A3": 13.2}, "guest_to_neighbours_A": {"Si": [2.54, 2.63, 2.66, 2.67, 2.72, 2.74, 2.76, 2.9], "Ru": [2.63, 2.67, 2.69], "Mo": [3.21, 3.22]}, "guest_Voronoi_volume_A3": 14.1, "largest_move_of_the_host_A": 0.17, "guest_Bader_charge_e": 1.94, "segregation_energy_eV": -2.04}}], "lowest_form": {"segregation_energy_eV": {"r²SCAN": -2.4, "PBEsol": -2.16, "RPBE": -2.16}, "agreement": "The methods agree on the sign. In r²SCAN, PBEsol and RPBE the interface binds the guest. They span 0.24 eV, or 10% of the largest."}, "cohesion": {"method": "The cell is parted between its two materials by 13 Å of vacuum, with a dipole correction, and relaxed. The change in the work of separation is the guest's energy on the faces less that in its lowest form at the interface (Rice and Wang's measure), so a positive one strengthens it and a negative one embrittles it. This is ideal brittle parting, with no plasticity, and it matters only as far as the guest gathers there. r²SCAN relaxed 3 of the potential's forms on the faces. The two materials stay joined at the cell's second interface.", "lab_check": "This sort missed its lab check, of the sign of a guest's effect on adhesion. With the guest in the lowest form that counted on either face, r²SCAN (in some cases r²SCAN+rVV10) had the right sign in 12 of 13 cases where it lowers a measured adhesion, and in 6 of 11 where it raises one (3 of 11 before we found values on oxides' faces unsound, and stopped counting them). With the guest kept on the wire's face those were 9 of 13 and 9 of 11. Most of the measurements are loose, and a bare face can be far more reactive than a real one.", "with_the_guest_on_the_face_of_the_wire": {"form": "in place of Mo, in the outermost plane of the face of MoSi2", "r²SCAN": {"site_without_the_guest": {"neighbours": "8 Si at a mean 2.59 Å and 2 Mo at a mean 3.15 Å"}, "guest_to_neighbours_A": {"Si": [2.59, 2.59, 2.7, 2.7, 2.75, 2.75, 2.75, 2.75], "Mo": [3.09, 3.09]}, "largest_move_of_the_host_A": 0.16, "guest_Bader_charge_e": 1.41, "change_in_work_function_eV": 0.15, "segregation_energy_eV": -3.26}, "change_in_work_of_separation_eV_per_guest": {"r²SCAN": -0.85, "PBEsol": -1.0, "RPBE": -0.81}, "at_this_coverage": {"r²SCAN": {"J_m2": -0.11, "percent_of_the_clean_work": -2.6}}, "agreement": "The methods agree on the sign. In r²SCAN, PBEsol and RPBE it lowers the work of separation of the interface. They span 0.19 eV, or 19% of the largest."}, "with_the_guest_on_the_face_of_the_other_material": {"form": "1.8 Å beyond the outermost plane of the face of Ru, with one Mo site left empty on the other face", "r²SCAN": {"site_without_the_guest": {"neighbours": "8 Si at a mean 2.59 Å and 2 Mo at a mean 3.15 Å"}, "guest_to_neighbours_A": {"Ru": [2.46, 2.47, 2.47]}, "largest_move_of_the_host_A": 0.11, "guest_Bader_charge_e": 1.13, "change_in_work_function_eV": -0.19, "segregation_energy_eV": -2.94}, "change_in_work_of_separation_eV_per_guest": {"r²SCAN": -0.54, "PBEsol": -0.66, "RPBE": -0.43}, "at_this_coverage": {"r²SCAN": {"J_m2": -0.07, "percent_of_the_clean_work": -1.6}}, "agreement": "The methods agree on the sign. In r²SCAN, PBEsol and RPBE it lowers the work of this parting, which isn't the easiest. They span 0.23 eV, or 35% of the largest."}, "notes_on_the_results": {"doubts": ["The clean MoSi2 parts more easily within itself, so this isn't where the joint would break, and its own atoms may also gain by staying on the other face."]}}, "structure": {"about": "The lowest form at the interface, relaxed in r²SCAN, in Å, from the guest outwards. The interface is normal to z.", "cell": [[11.283, 3.918, 0.0], [2.226, 11.755, 0.0], [-0.141, 0.486, 22.089]], "atoms": "Al 0.00 0.00 0.00; Ru -0.56 -1.14 2.17; Ru 0.98 1.22 2.03; Si 0.04 2.59 0.12; Si -1.14 -0.66 -2.25; Si 1.16 0.66 -2.27; Si -0.01 -2.64 0.20; Si -2.30 -1.44 0.30; Si -2.41 1.36 0.05; Si 2.42 -1.39 -0.05; Si 2.44 1.36 0.21; Mo -1.10 1.92 -2.14; Mo 1.12 -1.93 -2.14; Ru -1.72 1.40 2.32; Ru 2.18 -1.30 2.32; Si -1.13 -3.28 -2.14; Si 1.14 3.29 -2.14; Si -3.40 0.64 -2.19; Si 3.43 -0.65 -2.21; Ru -3.33 -0.85 2.38; Ru -0.20 3.65 2.26; Ru 0.64 -3.59 2.33; Ru -0.39 0.48 4.39; Mo 0.00 0.00 -4.44; Mo 3.36 1.95 -2.16; Mo -3.35 -1.96 -2.17; Mo -2.22 3.89 0.04; Mo 2.29 -3.91 0.03; Mo -4.53 -0.02 0.00; Ru 3.75 1.01 2.35; Mo 4.55 0.00 0.00; Ru -2.05 -3.31 2.43; Mo -2.28 -3.99 0.04; Mo 2.27 4.00 0.05; Ru 0.76 -1.98 4.38; Ru 2.61 3.37 2.43; Ru 2.29 0.29 4.40; Si -0.01 2.61 -4.44; Si 0.02 -2.60 -4.45; Si -2.25 1.31 -4.45; Si 2.25 -1.31 -4.46; Si -3.38 3.27 -2.15; Ru -1.94 -1.75 4.46; Si -1.13 4.57 -2.15; Si -2.27 -1.32 -4.46; Si 2.28 1.33 -4.46; Si 1.16 -4.57 -2.17; Si 0.07 -5.20 0.12; Si 3.41 -3.28 -2.17; Si -4.55 -2.55 0.00; Si 4.51 2.60 0.23; Si 0.01 5.22 0.20; Si -4.54 2.67 0.23; Ru 1.11 2.73 4.39; Ru -4.48 1.53 2.35; Si 4.57 -2.66 0.20; Ru -3.12 0.70 4.43; Ru -3.01 3.86 2.45; Ru -1.61 2.96 4.42; Ru 3.44 -3.79 2.38; Ru 4.94 -1.55 2.33; Ru 3.50 -2.17 4.41; Si 3.37 4.58 -2.19; Si -3.37 -4.58 -2.19; Ru -0.79 -4.29 4.42; Ru -4.82 -3.23 2.25; Mo -2.25 3.90 -4.43; Mo 2.27 -3.90 -4.43; Mo -2.25 -3.91 -4.44; Mo -4.51 0.00 -4.45; Mo 2.25 3.92 -4.44; Mo 4.52 0.01 -4.45; Mo -1.11 -5.87 -2.19; Ru 3.86 2.53 4.49; Ru 1.31 5.96 2.22; Ru -0.51 -1.06 6.50; Ru 2.00 -4.49 4.44; Ru -4.69 -1.64 4.40; Ru 1.00 1.17 6.50; Ru 5.35 3.26 2.39; Ru 5.05 0.06 4.44; Si -4.49 -2.60 -4.44; Ru -0.08 5.23 4.41; Si 4.50 2.61 -4.45; Si -1.11 -0.64 -6.73; Si 1.12 0.65 -6.73; Si 0.00 -5.23 -4.43; Si 0.00 5.23 -4.44; Si -4.53 2.61 -4.44; Si 4.54 -2.61 -4.44; Si 5.64 3.27 -2.18; Si -5.64 -3.27 -2.20; Ru -1.70 1.37 6.53; Si 4.59 5.15 0.00; Si -4.58 -5.18 0.07; Ru -3.49 -4.07 4.39; Ru 2.19 -1.29 6.53; Ru -4.39 3.14 4.50; Mo 1.13 -1.95 -6.70; Mo -1.13 1.96 -6.70; Ru -3.64 -5.73 2.14; Ru 2.64 5.01 4.40; Ru -3.28 -0.89 6.49; Ru 4.01 5.76 2.17; Ru 0.67 -3.60 6.43; Ru -0.17 3.63 6.50; Si -1.12 -3.26 -6.71; Si 1.13 3.28 -6.71; Ru 3.71 0.93 6.52; Si 3.40 -0.64 -6.72; Si -3.40 0.65 -6.72; Ru -2.07 -3.35 6.53; Mo -3.38 -1.95 -6.70; Mo 3.38 1.97 -6.71; Ru 2.53 3.43 6.54; Ru -4.42 1.54 6.54; Ru -2.94 3.87 6.45; Si 1.15 -4.56 -6.70; Si -3.38 3.27 -6.71; Si 3.38 -3.26 -6.71; Si -1.15 4.56 -6.71; Si -4.51 -5.24 -4.44; Si 4.52 5.24 -4.44; Ru 3.38 -3.72 6.54; Mo -5.61 -5.89 -2.20; Mo 5.64 5.89 -2.20; Ru 5.36 4.86 4.42; Ru -4.80 -3.18 6.54; Ru -0.38 0.43 8.71; Si -3.36 -4.56 -6.70; Ru 0.74 -2.08 8.49; Si 3.36 4.57 -6.71; Ru 1.34 5.90 6.50; Ru 5.32 3.26 6.44; Mo 0.00 0.00 -8.98; Mo -1.11 -5.87 -6.70; Ru -1.91 -1.80 8.61; Ru 2.35 0.37 8.78; Ru -1.66 3.04 8.50; Ru -5.02 -6.29 4.42; Ru 1.08 2.74 8.74; Ru -3.07 0.61 8.77; Si -2.25 1.31 -8.97; Ru -3.60 -5.64 6.53; Si 2.26 -1.29 -8.98; Si -2.27 -1.30 -8.98; Si -5.65 -3.26 -6.71; Si 5.65 3.28 -6.71; Si -0.02 2.61 -9.00; Si 0.02 -2.59 -9.01; Si 2.25 1.32 -9.01; Ru 4.04 5.69 6.53; Ru -0.73 -4.24 8.56; Ru 3.51 -2.12 8.73; Ru 3.94 2.54 8.48; Ru 2.02 -4.51 8.59; Ru -4.73 -1.56 8.57; Ru 5.04 0.12 8.63; Mo 2.26 -3.90 -8.95; Mo -2.24 -3.90 -8.96; Mo -2.26 3.92 -8.95; Mo 4.51 0.02 -8.97; Mo -4.52 -0.01 -8.96; Mo 2.23 3.93 -8.96; Ru -0.09 5.20 8.61; Ru -4.42 3.14 8.56; Ru -3.46 -4.04 8.63; Ru 2.60 5.00 8.68; Si 4.54 -2.60 -8.96; Si -4.51 -2.60 -8.99; Si -4.52 2.62 -8.98; Si 0.01 -5.22 -8.98; Si -0.02 5.24 -8.97; Si 4.49 2.62 -9.00; Mo -5.63 -5.87 -6.69; Mo 5.63 5.89 -6.69; Ru -6.34 -5.43 6.51; Si 0.96 1.15 10.76; Si -1.31 -0.20 10.82; Mo 1.03 -1.42 10.87; Si -1.24 -2.80 10.75; Mo -1.28 2.41 10.88; Ru 5.42 4.87 8.59; Si -4.53 -5.23 -8.93; Si 4.52 5.25 -8.94; Si 3.34 -0.22 10.84; Si 0.97 -4.02 10.72; Mo -3.53 -1.50 10.89; Si 0.94 3.87 10.84; Si -3.61 1.24 10.94; Mo 3.18 2.50 10.88; Si 3.29 -2.87 10.94; Ru -5.02 -6.37 8.59; Si -3.49 3.79 10.71; Si -1.33 5.07 10.74; Mo -1.28 -5.37 10.90; Si -3.56 -4.09 11.04; Si 3.29 5.10 10.94; Si -5.79 -2.73 10.76; Si 5.48 3.71 10.72; Mo -5.77 -5.39 10.92; Mo 5.49 6.39 10.94"}, "notes_on_the_results": {"doubts": ["Some forms at the interface were set aside, since their host stayed below the clean cell's energy without the guest. So that cell isn't its own lowest form.", "A form at the interface that relaxed about 1.9 eV lower isn't counted, since in it the host took a lower form of its own, whose gain isn't in that figure."]}, "run_times": ["relaxations with the learned potential PET-MAD, which propose the guest's sites, 3 runs (81 to 202 atoms): 62 to 531 s each on 16 vCPUs (AMD EPYC).", "r²SCAN relaxation, 3 runs (81 atoms): 60 to 80 s each on 8 vCPUs (AMD EPYC).", "r²SCAN single point, with a search for lower electronic states, in the DFT code, 4 runs (81 atoms): 231 to 518 s each on 8 vCPUs (AMD EPYC, Intel Xeon).", "PBEsol stresses of the perfect crystal, for its lattice, in the DFT code (3 atoms): 20 s on 16 vCPUs (AMD EPYC).", "PBEsol single point, with a search for lower electronic states, in the DFT code, 4 runs (81 atoms): 78 to 150 s each on 8 vCPUs (AMD EPYC, Intel Xeon).", "RPBE stresses of the perfect crystal, for its lattice, in the DFT code (3 atoms): 19 s on 16 vCPUs (AMD EPYC).", "RPBE single point, with a search for lower electronic states, in the DFT code, 4 runs (81 atoms): 99 to 187 s each on 8 vCPUs (AMD EPYC, Intel Xeon).", "r²SCAN relaxation, 13 runs (202 atoms): 209 to 630 s each on 16 vCPUs (AMD EPYC, Intel Xeon).", "r²SCAN single point, with a search for lower electronic states, in the DFT code, 2 runs (202 atoms): 53 to 83 s each on one H200.", "r²SCAN relaxation, 3 runs (202 to 432 atoms): 16 to 21 s each on one H100.", "r²SCAN single point, with a search for lower electronic states, in the DFT code, 11 runs (202 to 432 atoms): 46 to 109 s each on one H100.", "PBEsol single point, with a search for lower electronic states, in the DFT code, 5 runs (202 to 432 atoms): 27 to 40 s each on one H100.", "PBEsol single point, with a search for lower electronic states, in the DFT code, 2 runs (202 atoms): 26 to 37 s each on one H200.", "RPBE single point, with a search for lower electronic states, in the DFT code, 5 runs (202 to 432 atoms): 29 to 38 s each on one H100.", "RPBE single point, with a search for lower electronic states, in the DFT code, 2 runs (202 atoms): 26 to 37 s each on one H200.", "r²SCAN relaxation (202 atoms): 16 s on one H200.", "rev-vdW-DF2 stresses of the perfect crystal, for its lattice, in the DFT code (3 atoms): 36 s on 16 vCPUs (Intel Xeon).", "rev-vdW-DF2 single point, with a search for lower electronic states, in the DFT code, 2 runs (81 atoms): 112 to 273 s each on 8 vCPUs (AMD EPYC, Intel Xeon).", "rev-vdW-DF2 single point, with a search for lower electronic states, in the DFT code, 2 runs (432 atoms): 34 to 42 s each on one H100."]}